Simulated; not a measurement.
{"series": "Adatoms on monolayer h-BN under 3% of biaxial tension", "what_changes": "the adatom", "about": "These values are gathered from the members' own records, and the series may have further members that aren't given here. A pair of members is compared in the methods that have both. The methods disagree on it if two put it in opposite orders, each by more than any stated margin, and it's otherwise too close to tell if one is within that margin. Signs are counted likewise. A percentage is null where the mean size is within the margin. Agreement between methods doesn't show that they're right.", "quantities": [{"quantity": "barrier for hopping, in the easiest direction, in eV", "methods_and_checks": ["Plane-wave PAW in the DFT code. Sites and paths were searched on a learned potential that was corrected to each member's first method, and were converged in every semilocal one, while any hybrid's values are single points. A barrier for hopping is the highest saddle on the lowest route that was found from the adatom's lowest site to a copy of it, less that site's energy. On flat faces, mostly of metals, r²SCAN+rVV10's barriers have a median error of 26% against 87 measurements, which misses our mark of 20%. Only 9 of them weren't on metals."], "members": [{"member": "Al", "r²SCAN+rVV10": 0.074, "rev-vdW-DF2": 0.062, "PBEsol": 0.075, "HSE06": 0.029}, {"member": "Ti", "note": "Its own record lists a doubt.", "r²SCAN+rVV10": 0.252, "HSE06": 0.223}, {"member": "Mn", "note": "Its own record lists a doubt.", "r²SCAN+rVV10": 0.004, "HSE06": 0.026}, {"member": "Co", "note": "Its own record lists a doubt.", "r²SCAN+rVV10": 0.152, "HSE06": 0.026}, {"member": "Ni", "note": "Its own record lists a doubt.", "r²SCAN+rVV10": 0.375, "rev-vdW-DF2": 0.378, "PBEsol": 0.301, "HSE06": 0.384}, {"member": "Cu", "r²SCAN+rVV10": 0.151, "rev-vdW-DF2": 0.092, "PBEsol": 0.127, "HSE06": 0.078}, {"member": "Mo", "note": "Its own record lists a doubt.", "r²SCAN+rVV10": 0.002, "rev-vdW-DF2": 0.005, "PBEsol": 0.0}, {"member": "Ru", "r²SCAN+rVV10": 0.421, "rev-vdW-DF2": 0.426, "PBEsol": 0.603, "HSE06": 0.374}, {"member": "Ag", "note": "Its own record lists a doubt.", "r²SCAN+rVV10": 0.002, "rev-vdW-DF2": 0.006, "PBEsol": 0.027}, {"member": "Ta", "note": "Its own record lists a doubt.", "rev-vdW-DF2": 0.182, "PBEsol": 0.387}, {"member": "W", "note": "Its own record lists a doubt.", "r²SCAN+rVV10": 0.008, "rev-vdW-DF2": 0.108, "PBEsol": 0.043, "HSE06": 0.016}, {"member": "Ir", "note": "Its own record lists a doubt.", "rev-vdW-DF2": 0.406, "PBEsol": 0.303}, {"member": "Pt", "r²SCAN+rVV10": 0.715, "rev-vdW-DF2": 0.765, "PBEsol": 0.826, "HSE06": 0.727}, {"member": "Au", "r²SCAN+rVV10": 0.097, "rev-vdW-DF2": 0.034, "PBEsol": 0.041, "HSE06": 0.02}]}, {"quantity": "adsorption energy, in eV", "methods_and_checks": ["Plane-wave PAW in the DFT code. Sites and paths were searched on a learned potential that was corrected to each member's first method, and were converged in every semilocal one, while any hybrid's values are single points. An adsorption energy is from the clean slab and the free atom, and is negative where the atom binds. Against 26 measured adsorption energies of metal atoms, nearly all on metals, r²SCAN+rVV10's median error is 26% (0.53 eV; always guessing the measured median gives 15%), and it binds too strongly in 21. That misses our mark of 10%."], "members": [{"member": "Al", "r²SCAN+rVV10": -0.356, "rev-vdW-DF2": -0.386, "PBEsol": -0.474, "HSE06+D3(BJ)": -0.44}, {"member": "Ti", "note": "Its own record lists a doubt.", "r²SCAN+rVV10": -0.986, "HSE06+D3(BJ)": -0.807}, {"member": "Mn", "note": "Its own record lists a doubt.", "r²SCAN+rVV10": -0.163, "rev-vdW-DF2": -0.156}, {"member": "Co", "note": "Its own record lists a doubt.", "r²SCAN+rVV10": -0.867, "HSE06+D3(BJ)": -0.263}, {"member": "Ni", "note": "Its own record lists a doubt.", "r²SCAN+rVV10": -0.878, "rev-vdW-DF2": -1.346, "PBEsol": -1.765, "HSE06+D3(BJ)": -0.336}, {"member": "Cu", "r²SCAN+rVV10": -0.639, "rev-vdW-DF2": -0.414, "PBEsol": -0.559, "HSE06+D3(BJ)": -0.275}, {"member": "Mo", "note": "Its own record lists a doubt.", "r²SCAN+rVV10": -0.262, "rev-vdW-DF2": -0.283, "HSE06+D3(BJ)": -0.372}, {"member": "Ru", "r²SCAN+rVV10": -1.17, "rev-vdW-DF2": -1.462, "PBEsol": -1.932, "HSE06+D3(BJ)": -1.027}, {"member": "Ag", "note": "Its own record lists a doubt.", "r²SCAN+rVV10": -0.307, "rev-vdW-DF2": -0.203, "PBEsol": -0.178, "HSE06+D3(BJ)": -0.216}, {"member": "Ta", "note": "Its own record lists a doubt.", "r²SCAN+rVV10": -1.014, "rev-vdW-DF2": -0.933, "PBEsol": -1.419, "HSE06+D3(BJ)": -0.824}, {"member": "W", "note": "Its own record lists a doubt.", "r²SCAN+rVV10": -0.393, "rev-vdW-DF2": -0.52, "PBEsol": -0.43, "HSE06+D3(BJ)": -0.43}, {"member": "Ir", "note": "Its own record lists a doubt.", "r²SCAN+rVV10": -1.248, "rev-vdW-DF2": -1.527, "PBEsol": -1.884, "HSE06+D3(BJ)": -0.946}, {"member": "Pt", "r²SCAN+rVV10": -1.925, "rev-vdW-DF2": -2.015, "PBEsol": -2.345, "HSE06+D3(BJ)": -1.69}, {"member": "Au", "r²SCAN+rVV10": -0.598, "rev-vdW-DF2": -0.429, "PBEsol": -0.484, "HSE06+D3(BJ)": -0.35}]}]}